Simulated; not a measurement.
{"formula": "La2Fe3Co", "space_group": "R-3m", "property": "magnetic ground state among collinear orders", "method": {"name": "r²SCAN", "program": "dft", "known_error": "On metals of V to Ni other than oxides and halides in our tests, it told rightly whether a magnet has a net moment or is an antiferromagnet in 82 of 96, made strong magnets' net moments 14% too large on average, and gave moments to 13 of 22 that have no magnetic order. Its competing phases and elements may have used any of our builds. Put on one zero, their energies agreed within 0.13 meV per atom in nine of ten, but about one magnetic run in fifty ended in another state."}, "notes": ["The moments are spins alone, and a site's is that within a sphere whose radius is about 0.4 of its atom's shortest bond.", "Moments that are too large can reverse the polarisation's sign, as they do in iron.", "r²SCAN puts the magnetic metals Cr, Fe and Co too low in energy beside many of their compounds, so one that has been made can seem unstable, most of all where that element is among its competing phases.", "In our tests r²SCAN made most magnetic metals' net moments too large, a few by over half. A weak moment can be several times too large, and even a large one may not be real."], "caution": "Some of these results are doubtful; see the notes after them.", "structure": {"cell": {"a": 5.301, "c": 13.108}, "sites": [["La", "6c", 0, 0, 0.3739], ["Co", "3a", 0, 0, 0], ["Fe", "9d", 0.5, 0, 0.5]], "relaxed_in": "r²SCAN", "starting_structure": "a guess, made by putting other elements into a known structure and scaling its cell"}, "values": {"magnetic_order": "ferromagnetic", "kind_of_order_is_decided_in_this_method": true, "net_moment_μB_per_formula_unit": 7.24, "magnetisation_T": 0.79, "site_moments_μB": {"La": -0.44, "Co": 1.47, "Fe": 2.71}, "spin_polarisation_at_fermi_level_percent": -56, "list_of_orders": [{"order": "parallel spins", "energy_meV_per_magnetic_atom": 0}, {"order": "spins opposed in 1/3 of the Fe–Fe pairs at 2.65 Å, 1/6 of the Co–Fe pairs at 2.67 Å and 2/3 of the Fe–Fe pairs at 4.59 Å", "energy_meV_per_magnetic_atom": 78}, {"order": "spins opposed in none of the Fe–Fe pairs at 2.65 Å, half of the Co–Fe pairs at 2.67 Å and none of the Fe–Fe pairs at 4.59 Å (1.0 μB on Co)", "energy_meV_per_magnetic_atom": 98}]}, "ground_state": {"method": "r²SCAN", "program": "dft", "energy_above_hull_meV_per_atom": 271}, "notes_on_the_results": {"notes": ["By their coarse meshes of k-points, the list's energies can be several meV off.", "The polarisation is averaged over about 0.1 eV, and is negative since it favours the minority spin.", "The opposed moments on La are too small to count in the order's name, and over 0.5 μB they would make it ferrimagnetic.", "This is the lowest state found from 12 collinear starts. The list's distances and energies, per Co or Fe atom, are from rougher runs with fewer k-points, on the structure relaxed from parallel spins. With the two compared states relaxed and with the full k-points, the best other state lies 39 meV per Co or Fe atom higher. The list leaves out further states, from +185 up.", "The best other state, which lay at +78 meV per Co or Fe atom in the rougher runs, has relaxed into a structure that differs from the ground state's by a strain of up to 2.2% and shifts of up to 0.24 Å. A start with parallel spins that is relaxed from there reaches no clearly lower form."]}}